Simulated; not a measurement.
{"formula": "Ca4PdGe", "space_group": "C2/c", "property": "plasma frequency and Fermi velocity", "method": {"name": "r²SCAN", "program": "The DFT code and BoltzTraP2 26.3.1", "known_error": "In our tests on 28 metals, its plasma frequencies missed the measured ones by 13% in the median and were mostly too high, most of all in the magnets Fe and FeSn, at 1.7 and 2.6 times the measured."}, "notes": ["BoltzTraP2 interpolated the bands from 3581 irreducible k-points. The sums over the Fermi surface are at 300 K, without spin–orbit coupling. The plasma frequency is Drude's, unscreened. All electrons are taken to have one mean free path λ, which isn't calculated. Correlations that make electrons heavier are left out."], "structure": {"cell": {"a": 9.368, "b": 13.664, "c": 6.67, "beta": 124.4}, "sites": [["Ca", "8f", 0.1257, 0.1822, 0.0941], ["Ca", "8f", 0.2013, 0.4448, 0.2653], ["Pd", "4e", 0, 0.0055, 0.25], ["Ge", "4e", 0, 0.6347, 0.25]], "relaxed_in": "r²SCAN", "starting_structure": "a calculated one from the Alexandria database"}, "values": {"plasma_frequency_eV": 2.29, "rms_fermi_velocity_1e5_m_per_s": 3.5, "resistivity_times_mean_free_path_1e-16_ohm_m2": 35.4, "lowest_plasma_frequency_eV": 1.82, "highest_plasma_frequency_eV": 2.87, "resistivity_times_mean_free_path_along_best_axis_1e-16_ohm_m2": 24.5, "resistivity_times_mean_free_path_along_worst_axis_1e-16_ohm_m2": 49.7}, "ground_state": {"method": "r²SCAN", "program": "dft", "energy_above_hull_meV_per_atom": 77, "magnetic_order": "none"}, "notes_on_the_results": {"notes": ["The plasma frequency is 2.87 eV at 18° from c, 2.04 at 18° from the normal to the bc plane and 1.82 along b, with a root mean square of 2.29. On their own k-mesh, these sums have 0.48 states per eV and atom at the Fermi level.", "The resistivity times λ is 24.5 × 10⁻¹⁶ Ω m² at 8° from [10−1], 42.2 at 14° from [101] and 49.7 along b, with a harmonic mean of 35.4."]}, "run_times": {"this_property": ["r²SCAN single point with band energies, 11 runs (12 atoms, 120 k-points): from 12 s (bands at 72 k-points) to 76 s (bands at 1,193 k-points) on 16 vCPUs, summing to 6.9 min.", "BoltzTraP2, band interpolation and Boltzmann transport, 4 runs (12 atoms, 6 bands): from 2 s (72 irreducible k-points) to 8 s (1,268 irreducible k-points) on 4 vCPUs (AMD EPYC), summing to 15 s.", "BoltzTraP2, band interpolation and Boltzmann transport (12 atoms, 6 bands, 3,581 irreducible k-points): 29 s on 32 vCPUs (Intel Xeon).", "Together these used 2.1 vCPU-hours."]}}